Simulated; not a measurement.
{"film": "amorphous In–Ga–Sn oxide (In:Ga:Sn = 4:1:1)", "defect": "one added H", "series": "Added H atoms in amorphous In–Ga–Sn oxide (In:Ga:Sn = 4:1:1), from site to site", "method": "Plane-wave PAW DFT in our DFT code, at the one k-point (¼, ¼, ¼) and at the film's own fixed lattice. r²SCAN found the structures, with the middle of a smooth cutoff at 330 eV in the searches and then at 540 eV. HSE06, DD-PBE0 and HISS are single points at those structures, at 510 eV. DD-PBE0 has 1/ε∞ = 0.254 of exact exchange, by the film's calculated ε∞, and HISS is a double range-separated hybrid. An even number of electrons was relaxed without spin, and then tested for a lower magnetic state in r²SCAN, but in the hybrids only at saddles with a narrow gap. \"HSE06, relaxed\" is no single point, but has each structure converged again in HSE06. At each charge DFT relaxed starting structures about the site, and for a full shell that stayed there a learned potential proposed more. The lowest form at the site was taken, which needn't be the lowest in the cell. Where hops were searched, it then settled, step by step, into any lower minimum that it reaches with its electrons kept, either over less than 0.2 eV or, if that minimum is no hop away, by a way no higher than its lowest hop. Values are for the settled form unless they say otherwise. H was searched throughout one sphere, of radius 3.5 Å about an O, so its forms lie at different places. At +1 it's a hydroxyl. At −1 it was searched as H⁻ on metal, and separately as a hydroxyl beside two electrons that metals trap within 4.2 Å of the H, and a level takes the lower of those in each method unless it says otherwise. That second search mostly began by drawing two metals together as the O between them made way, or by making room for a lone pair on any Sn, Sb or Ge. It had no learned potential, hops or settling, so how fast its form arises is unknown, and charge 0 wasn't started from it. A formation energy has the Fermi level at the conduction edge, counts O from ½O₂ and H from ½H₂ at rest, and has Kumagai and Oba's correction for a charge's images. A level (q/q′) is the Fermi level at which those charges tie. Levels are counted from the same method's conduction edge in the perfect cell, with its atoms at rest, so a negative one is in the gap and a positive one in the band. That edge is at Γ, from a 2×2×2 mesh. Electrons that spread over more than a quarter of the atoms are the band's, and give no value. Atoms' shares and charges, lengths and harmonic wavenumbers are r²SCAN's. A free energy adds the ideal gas and three modes for each atom that comes or goes, and no other change in the film's vibrations or edges. To see whether the glass itself had relaxed, each full shell's form was undone, with any missing O put back in the best of up to 25 holes. A form one hop away wasn't, and may include such a gain. It's the end of one of the lowest few hops, and others may end lower. A metal counts as bonded to O and to H within 2.65 and 2.45 Å for In, 2.35 and 2.2 Å for Ga and 2.6 and 2.35 Å for Sn. A bond to O is broken or made if it passes that by 0.15 Å on both sides. Coordinates are in Å from the O, the vacant site, the H or the middle of two H.", "film's_making": "The film is modelled by 6 cubic and periodic cells of 155 atoms, with no surface and no hydrogen of their own. They're fully oxidised (In at +3, Ga at +3, Sn at +4), so no cation dopes them, and they have no carriers. A learned potential cooled each from a melt, at 30 K/ps from 1,900 to 700 K, at no pressure. Its cations began mixed at random, and cells so small can't show whether they would separate. r²SCAN relaxed the cells to zero pressure, though a cube keeps a shear stress, mostly of 1 to 2 GPa, and aged them: it put a vacancy (neutral, and +2) or a proton at each O, or a hydride beside each metal atom, relaxed, undid that and relaxed again, and kept forms that were over 0.04 eV lower with no O–O or metal–metal bond. A wider search can still find lower ones. A sputtered or ALD film isn't made so, and its structure may differ.", "known_errors": "A random sample of defects was repeated, across some tens of amorphous oxides of In or Sn with various other cations. At the same structures, 34 r²SCAN levels differed in VASP by 0.03 eV, and 70 formation energies by 0.05 (root mean squares; 2 and 4% of the gap). From each method's conduction edge, 136 levels lay on average 0.53 eV higher in r²SCAN than in the RPA with G₀W₀'s edge, and 0.38 higher in HSE06 (20 and 14% of G₀W₀'s gap). DD-PBE0's and HISS's differed from the RPA's by 2 and 4% of it (root mean squares), though their gaps are 19 and 23% wider. None of those was a one-electron level, or that of a hydroxyl's own search. At 16 sites in ten oxides with other cations than In, Ga and Zn, about 50% more starts were added to r²SCAN's search for a hydroxyl at −1. Fourteen kept their energy within 0.05 eV. One came out 0.09 eV higher, and one 0.74 lower, which lowers its level by about a third of r²SCAN's gap. The following tests are of the same methods in amorphous In–Ga–Zn oxides. At 34 sites r²SCAN's search was repeated with twice the effort and another seed. Of their 60 forms, 49 kept their energy within 0.05 eV. Seven came out lower, by up to 0.4 eV (about 30% of r²SCAN's gap), and four higher, by up to 0.75. Forms in five compositions were relaxed again in cells eight times as large, in r²SCAN at the lower cutoff and with no new search. Some bare vacancies then gave their electrons to the band, and fell by 0.4 to 1.5 eV (30% of r²SCAN's gap or more), so the small cell can hold forms that a film wouldn't. They were all three neutral ones whose filled level lay within 0.3 eV of the conduction edge, three of 13 from there to 0.7, and seven of nine at +1 within 0.6, but none of 13 deeper forms. With electrons kept at the defect, 39 levels moved by 0.05 eV (root mean square; 4% of that gap), and 81 formation energies by 0.06, but 20 others, in which more than five atoms move over 0.5 Å, by 0.18 (15%). Those tests were made before the hydroxyl was searched at −1. With about twice the starts its energy stayed within 0.05 eV at 17 of 24 sites, fell at six, by up to 0.3 eV (about 25% of r²SCAN's gap), and rose at one, by 0.4. A site then also starts from the whole cell's other minima, which lowered about one in eight, by a median of 0.3 eV and up to 1.2. Others may be missed by as much. In cells eight times as large, 20 forms with two electrons trapped beside one H were relaxed again too. Five of the nine whose filled level lay over r²SCAN's conduction edge or within 0.3 eV of it gave them to the band, but none of 11 deeper ones. With their electrons kept, their levels moved by 0.05 eV (root mean square; 3% of r²SCAN's gap). With the hydroxyl, 13 r²SCAN levels differed in VASP by 0.02 eV (2% of the gap), and 11 lay on average 0.57 eV over the RPA's, HSE06's 0.36 over, DD-PBE0's 0.04 under and HISS's 0.06 over (19, 12, 1 and 2% of G₀W₀'s gap). The correction for images puts its whole charge at the H, which by a model of two point charges lowers its level by about 0.02 eV.", "lab_check": "Nothing that this method gives for defects in this film has been checked against measurements. Against six measured amorphous oxides with Sn or Mg, HSE06's gaps were on average 31% too narrow, and HISS's and DD-PBE0's 12 and 15% off (root mean squares). What follows is of the same method in oxides of In, Ga and Zn alone. We found no measured thermodynamic level or formation energy of this defect in an amorphous film, so those and their trends with composition are unchecked. r²SCAN and HSE06 make H a shallow donor in crystalline ZnO, In₂O₃ and β-Ga₂O₃, as H or muonium is observed to be, while DD-PBE0 and HISS put its (+1/−1) level 0.3 eV under β-Ga₂O₃'s conduction edge. In dense amorphous InGaZnO₄ each method makes the lowest H⁺ stabler than the lowest H⁻ up to the conduction edge, in all eight cells, and in HSE06 no neutral atom was stable at any of 58 sites, as measured carriers and muons imply. A hydroxyl beside two trapped electrons, which was searched after that check, is stabler than the cell's lowest H⁺ at the edge in one of them in DD-PBE0 and HISS, and in none in r²SCAN or HSE06. With no bar set, H⁻'s filled level there (at the 50 or so sites where it stood out from the valence band) was on average 27% shallower in HSE06 than a measured state that grows with H but may be OH's, and 3 to 6% deeper in HISS and DD-PBE0. Five of hydrogen's harmonic wavenumbers in crystalline ZnO and In₂O₃ were 5.3% from measured ones in r²SCAN (root mean square, with the stretches' anharmonicity taken out), which just misses our bar of 5%. HSE06's gap of amorphous InGaZnO₄ is 21% under measured ones, and DD-PBE0's and HISS's are 8 to 9% over.", "cell": {"atoms": "In40 Ga10 Sn10 O95", "side_Å": 12.5, "film's_density_g/cm³": 6.61}, "site": "cell 3, site 115, an O that was chosen at random, apart from its cell's others", "cell's_gap_eV": {"r²SCAN": 1.24, "HSE06": 2.2, "DD-PBE0": 2.93, "HISS": 3.17, "HSE06, relaxed": 2.28}, "calculated_static_permittivity_in_the_correction": 15.8, "charges": [{"charge": "+1", "starting_structures": "60, of which 11 went to another place or bonding", "hydrogen_is": "a hydroxyl", "hydrogen": [{"nearest_O_Å": 1.049, "next_O_Å": 1.4, "between_those_O_Å": 2.43, "nearest_O's_metals": "Ga at 2.03 Å (5 O), Sn at 2.31 Å (6 O), In at 2.35 Å (6 O)", "Bader_charge_e": 0.63}], "from_the_chosen_site_Å": 2.97, "film's_change": {"furthest_move": "O by 0.89 Å", "move_over_0.5_Å": "2 O", "bonds_broken": "1 In–O, 1 Ga–O and 1 Sn–O", "bonds_made": "1 Sn–O"}, "atoms_within_3.5_Å_xyz": "H 0.00 0.00 0.00; O 0.83 -0.22 -0.60; O -1.19 -0.01 0.73; In -0.68 -1.67 -1.66; Ga 1.72 1.50 -1.20; Sn 2.45 -0.56 1.03; Sn -0.73 0.79 2.53; O 2.62 1.38 0.46; O 1.42 -2.22 1.46; O 1.42 0.43 2.64; O 0.28 2.65 -1.54; In -2.86 1.15 0.02; O -0.82 -3.13 0.04; O -2.71 -1.03 -1.44; In -1.48 -2.32 1.81; O 0.16 2.65 2.03; O -2.22 1.48 -2.13", "H's_wavenumbers_cm⁻¹": [2174, 1308, 1149], "formation_energy_eV": {"r²SCAN": -1.44, "HSE06": -1.45, "DD-PBE0": -1.13, "HISS": -1.23, "HSE06, relaxed": -1.34}, "of_which_the_images'_correction_in_r²SCAN_eV": 0.08}, {"charge": "0", "searched_without": "any start from the hydroxyl beside trapped electrons, which with one electron may be a form too, and the lowest", "starting_structures": "2, of which 2 gave electrons to the conduction band", "no_form": "r²SCAN found none here, and the hybrids weren't tried."}, {"charge": "−1", "searched_as": "H⁻ on metal", "starting_structures": "45, of which 7 went to another place or bonding and 20 gave electrons to the conduction band", "hydrogen_is": "H on metal", "hydrogen": [{"nearest_O_Å": 2.192, "its_metals": "In at 1.83 Å (5 O), In at 1.96 Å (5 O), In at 2.42 Å (6 O)", "Bader_charge_e": -0.42}], "from_the_chosen_site_Å": 2.65, "film's_change": {"furthest_move": "O by 0.66 Å", "move_over_0.5_Å": "1 O", "bonds_broken": "2 In–O and 1 Sn–O", "bonds_made": "1 In–O"}, "atoms_within_3.5_Å_xyz": "H 0.00 0.00 0.00; In -1.51 -1.00 0.26; In 1.72 0.65 0.67; O -1.23 1.78 -0.33; O 1.73 0.63 -1.53; O 1.77 -1.46 0.76; In -0.44 0.99 -2.16; O -0.68 -0.90 2.25; O -1.47 -0.94 -2.05; O -0.63 -2.93 -0.18; O 1.09 2.77 0.91; In 1.46 -2.86 -0.67; O -3.37 0.10 -0.21; Sn 1.14 -1.82 2.63; O 1.82 0.09 2.95", "H's_wavenumbers_cm⁻¹": [1542, 997, 592], "highest_filled_Kohn–Sham_level_with_over_8%_on_H,_where_near_or_over_the_valence_edge_eV": {"r²SCAN": -0.53, "HSE06": -1.26, "DD-PBE0": -1.97, "HISS": -2.02, "HSE06, relaxed": -1.45}, "formation_energy_eV": {"r²SCAN": 2.37, "HSE06": 2.03, "DD-PBE0": 1.71, "HISS": 1.4, "HSE06, relaxed": 1.99}, "of_which_the_images'_correction_in_r²SCAN_eV": 0.09, "a_lower_form_one_hop_away": {"hop": "H moves among the metals", "barrier_in_r²SCAN_eV": 0.25, "formation_energy_eV": {"r²SCAN": 2.25, "HSE06": 1.96, "DD-PBE0": 1.63, "HISS": 1.33, "HSE06, relaxed": 1.94}}, "to_add_for_a_free_energy_eV": {"for its H, against 0.05 bar of H₂": {"100 °C": 0.31, "250 °C": 0.43}}}, {"charge": "−1", "searched_as": "a hydroxyl beside two trapped electrons", "starting_structures": "116, of which 100 gave electrons to the conduction band, 3 went to another place or bonding and 1 trapped their charge elsewhere in the film. The structure given was relaxed from a minimum of another search in this cell", "hydrogen_is": "a hydroxyl", "hydrogen": [{"nearest_O_Å": 1.033, "next_O_Å": 1.43, "between_those_O_Å": 2.44, "nearest_O's_metals": "In at 2.13 Å (6 O), In at 2.16 Å (6 O), Sn at 2.47 Å (4 O)", "Bader_charge_e": 0.64}], "trapped_electrons": {"of_the_highest_filled_level": "Sn with 4 O has 28% (and gains 0.97 e)"}, "from_the_chosen_site_Å": 1.41, "film's_change": {"furthest_move": "O by 1.37 Å", "move_over_0.5_Å": "7 O, 1 In, 1 Sn and 1 Ga", "bonds_broken": "5 In–O, 1 Ga–O and 3 Sn–O", "bonds_made": "3 In–O and 2 Ga–O"}, "atoms_within_3.5_Å_xyz": "H 0.00 0.00 0.00; O -0.36 0.95 -0.20; O 0.41 -1.21 0.66; In -0.84 1.56 1.78; In 2.46 -1.05 0.38; In -0.34 -2.74 -0.48; O 2.34 -0.12 -1.54; O 2.19 0.54 1.74; O -0.21 -1.60 -2.36; O -2.37 -1.77 -0.01; In 0.54 2.70 -1.09; Sn -2.57 1.10 -1.30; O -1.72 -0.30 2.63; Sn 1.03 -0.14 -3.06; In -0.34 -1.93 2.59; O 0.25 1.71 -2.93; O -2.66 2.04 0.64", "H's_wavenumbers_cm⁻¹": [2423, 1121, 1099], "trapped_electrons'_Kohn–Sham_level_eV": {"r²SCAN": 0.03, "HSE06": -0.47, "DD-PBE0": -1.14, "HISS": -0.99, "HSE06, relaxed": -0.56}, "formation_energy_eV": {"r²SCAN": 1.19, "HSE06": 0.79, "DD-PBE0": 0.47, "HISS": 0.28, "HSE06, relaxed": 0.75}, "of_which_the_images'_correction_in_r²SCAN_eV": 0.08, "relaxed_at_+1,_in_r²SCAN_at_the_lower_cutoff": {"over_the_form_given_at_+1_eV": 0.51, "film's_furthest_atom_from_its_first_place_Å": 1.36}}], "level_(+1/−1)_from_the_conduction_edge_eV": {"r²SCAN": 1.31, "HSE06": 1.12, "DD-PBE0": 0.8, "HISS": 0.75, "HSE06, relaxed": 1.04}, "that_level_with_each_form_at_−1_eV": {"searched as H⁻ on metal": {"r²SCAN": 1.9, "HSE06": 1.74, "DD-PBE0": 1.42, "HISS": 1.32, "HSE06, relaxed": 1.67}, "searched as a hydroxyl beside two trapped electrons": {"r²SCAN": 1.31, "HSE06": 1.12, "DD-PBE0": 0.8, "HISS": 0.75, "HSE06, relaxed": 1.04}}, "that_level_with_the_lower_forms_one_hop_away_eV": {"r²SCAN": 1.31, "HSE06": 1.12, "DD-PBE0": 0.8, "HISS": 0.75, "HSE06, relaxed": 1.04}, "stable_charge_at_the_conduction_edge,_before_any_hop": {"r²SCAN": "+1", "HSE06": "+1", "DD-PBE0": "+1", "HISS": "+1", "HSE06, relaxed": "+1"}, "those_methods_agree_on_it": true, "notes": ["In the second form at −1, in r²SCAN, the highest filled level lies over the conduction edge or within 0.3 eV of it, so in a larger cell the band may take its electrons."], "note_on_the_runs": "A run of rough relaxations has up to four, with the time of all and the steps of the longest.", "run_times": ["rough r²SCAN relaxations of a search, in our DFT code, 66 runs (155 to 156 atoms): 56 to 2,844 s each on 4 vCPUs (AMD EPYC, Intel Xeon).", "relaxations with a learned potential, and not DFT, 2 runs (156 atoms): 6 to 8 s each on one shared H100.", "r²SCAN relaxation and single point, in our DFT code, 6 runs (155 to 156 atoms): 133 to 456 s each on 8 vCPUs (AMD EPYC, Intel Xeon).", "single points in HSE06, DD-PBE0, HISS, with the search for lower states, in our DFT code, 4 runs (155 to 156 atoms): 38 to 66 s each on one H100.", "HSE06 relaxation and single point, in our DFT code, 4 runs (155 to 156 atoms): 25 to 30 s each on one H100.", "r²SCAN force constants by finite differences, in our DFT code, 3 runs (156 atoms): 324 to 427 s each on 8 vCPUs (AMD EPYC, Intel Xeon).", "the molecule H₂ in each method, in our DFT code (2 atoms): 42 s on one H200.", "single points in r²SCAN, HSE06, DD-PBE0, HISS, with the search for lower states, in our DFT code (155 atoms): 107 s on one H100.", "single points in HSE06, with the search for lower states, in our DFT code (155 atoms): 37 s on one H100."]}